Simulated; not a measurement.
{"property": "hyperfine couplings of a paramagnetic defect, as ESR and ENDOR would see them", "host": "monoclinic ZrO₂", "formula": "ZrO2", "defect": "Al on a site of Zr next to N on a site of O", "symbol": "Al_Zr–N_O", "charge": -1, "spin_S": "1/2", "lies_on": "site 2 of O's 2 kinds (3 Zr at a mean 2.09 Å in the crystal)", "method": "Every coupling is calculated by DFT, and not measured, in the plane-wave PAW program VASP 6.6.1 (a patched build), with the tensors as in Szász, Hornos, Marsman and Gali (Phys. Rev. B 88, 075202). Each is under its method's name: the screened hybrid HSE06; DD-PBE0, an unscreened hybrid with a share of 1/ε∞ = 0.206 of exact exchange (with ε∞ from r²SCAN in our DFT code); the meta-GGA r²SCAN; or the GGA PBEsol. With less exact exchange a trapped carrier tends to spread further. The cell has 144 sites, on r²SCAN's lattice from our DFT code, with the Γ point alone, a cutoff of 400 eV and the PAW files Al_GW, N, O and Zr_sv_GW. The starting structure and the spin came from an earlier search over sites, shapes and spins, in r²SCAN and HSE06 in our DFT code. HSE06 relaxed it at that spin, aiming at forces under 0.05 eV/Å. Each method was then made self-consistent at that one structure and spin, from HSE06's orbitals. The contact term includes VASP's perturbative term for the core's polarisation at N and O, which VASP finds with a GGA's potential in every method. It leaves out the frozen core's polarisation at Al and Zr. The calculation is scalar-relativistic, with no spin–orbit coupling, and so has no g shift and no orbital term. It has no vibrations either. Nuclear spins, moments and abundances are from EasySpin's table, after Stone (IAEA INDC(NDS)-0658 and 0650).", "lab_check": "For nuclei other than transition-metal guests' own, the method passed its check against 73 measured couplings of 45 centres: HSE06's median error in a coupling's size was 7%, with 65 within 30%. DD-PBE0's was 7%, r²SCAN's 10% and PBEsol's 19%. HSE06's median error in 16 measured quadrupole couplings' sizes was 8%, and 58 of 71 centres had the point group of their source's model. Signs weren't checked, and many of the measured values were read from abstracts or from others' tables. Another 8 measured centres have no finished calculation.", "known_error": "In tests in HSE06 on a few centres, the largest coupling of the atom with the most spin changed by up to 7% in a cell twice as large (5 centres, in SiC, AlN, Si₃N₄ and HfO₂), by up to 3% with a higher cutoff and finer grids (9 centres), and by under 1% when relaxed further (10). In the first two of those tests, weaker couplings changed by up to 11% and 6%. All of those were at the Γ point. For five more centres in smaller cells of InGaZnO₄, In₂O₃ and ZnO, three of them at a mean-value point, the higher cutoff and finer grids changed none by over 4%. In narrower gaps the spin reaches further, and the errors are larger: for Se⁺ in Si, in PBEsol, 512 sites on a mesh changed the nearest Si's coupling by about 20%, and a weaker one by over a factor of two. Each PAW file was tested on a few small radicals or free ions, against all-electron X2C in PySCF in the same functional, with the coupling's operator by our own code. Each isotope below has VASP's error in a for the worst test with s-like spin, and for the worst with pure p or d spin, whose a comes from polarisation alone, where there was such a test. Those errors are percentages of the all-electron HSE06 value, and a positive one lies on the side away from zero. With p or d spin, much of r²SCAN's and PBEsol's difference from HSE06 in a is this error in the core's treatment, so b and the atoms' spins compare the functionals more fairly. The field gradients weren't tested in that way. Quadrupole couplings of B, Zn, Ga, Ge and In may be somewhat off. Searching 61 defects again, with three times the random moves, found a lower state at 7 of their 183 stable charges (4%).", "definitions": "Couplings are for H = S·A·I, with the state's whole spin S, and include the sign of the isotope's magnetic moment. The isotropic part a is the contact term. The axial part b is half of the dipolar principal value of largest size, so an axial tensor has a + 2b along its axis and a − b across it. At g = 2, 28.0 MHz splits a line by 1 mT. Vzz is the electric field gradient's principal value of largest size, and η is |Vxx − Vyy|/|Vzz|. In the methods other than HSE06, b and Vzz are from the principal values whose axes lie nearest to HSE06's. An atom's spin is the net spin, in electrons, of all the space that is nearer to it than to any other atom, so a vacancy's is shared among its neighbours. The parts by angular momentum are those within its PAW sphere, which misses much of a diffuse orbital and can take in some of a neighbour's. Places are in Å from the defect's middle. They and the axes are in the Cartesian frame of the primitive cell below. A small v is a vacancy.", "notes": ["In the search this charge was never the lowest, at any Fermi level in the gap, so it would be seen only out of equilibrium, as after light or irradiation.", "The quadrupole coupling of Al may be somewhat too small, through its PAW file.", "A small a of Zr is rough, and wasn't used in finding the point group. The couplings were calculated with VASP's fine grid doubled. "], "structure_in_HSE06": {"in_words": "One Al lies 0.32 Å from a 7-fold site of Zr, with 5 O at 1.86 to 2.10 Å and 1 N at 2.00 Å. One N lies on a 3-fold site of O, with 1 Al at 2.00 Å, 2 Zr at 2.20 to 2.22 Å and 5 O at 2.69 to 2.82 Å. Those two atoms are 2.00 Å apart.", "atoms_as_element_x_y_z_spin": ["Al 0.48 0.74 -0.47 0.00", "N -0.48 -0.74 0.47 0.88", "O -1.09 1.74 -0.57 0.01", "O -0.16 0.00 -2.15 0.01", "O 1.62 2.13 -1.44 0.00", "O 2.04 -0.44 -1.09 0.01", "O 1.26 1.90 1.10 0.00", "Zr -2.28 -1.99 0.21 0.00", "Zr 0.19 -1.54 2.43 -0.01", "O 1.93 -0.67 1.67 0.01", "O -1.54 -2.69 2.08 0.00", "O -1.06 -0.09 3.16 0.03", "O -1.10 -3.48 -0.53 0.02"]}, "spin_on_all_atoms_by_element": {"HSE06": {"Al": 0.0, "N": 0.88, "O": 0.12, "Zr": -0.01}, "DD-PBE0": {"Al": 0.0, "N": 0.88, "O": 0.13, "Zr": 0.0}, "r²SCAN": {"Al": -0.01, "N": 0.87, "O": 0.14, "Zr": -0.01}, "PBEsol": {"Al": 0.0, "N": 0.81, "O": 0.19, "Zr": 0.0}}, "isotopes": {"¹⁴N": {"I": "1", "γ/2π_MHz/T": 3.078, "Q_barn": 0.02044, "natural_abundance_percent": 99.632, "tests_on_radicals": {"with s-like spin": {"all_electron_a_in_HSE06_MHz": 127, "VASP's_error_percent": {"HSE06": 2, "r²SCAN": 13, "PBEsol": 5}}, "with pure p spin": {"all_electron_a_in_HSE06_MHz": 26.2, "VASP's_error_percent": {"HSE06": 6, "r²SCAN": 67, "PBEsol": 22}}, "VASP's_error_in_b_in_HSE06_percent": 3}}, "²⁷Al": {"I": "5/2", "γ/2π_MHz/T": 11.103, "Q_barn": 0.1466, "natural_abundance_percent": 100.0, "tests_on_radicals": {"with s-like spin": {"all_electron_a_in_HSE06_MHz": 640, "VASP's_error_percent": {"HSE06": -1, "r²SCAN": -5, "PBEsol": 0}}, "with pure p spin": {"all_electron_a_in_HSE06_MHz": -118, "VASP's_error_percent": {"HSE06": 4, "r²SCAN": 11, "PBEsol": -4}}, "VASP's_error_in_b_in_HSE06_percent": 0}}, "¹⁷O": {"I": "5/2", "γ/2π_MHz/T": -5.774, "Q_barn": -0.0256, "natural_abundance_percent": 0.038, "tests_on_radicals": {"with s-like spin": {"all_electron_a_in_HSE06_MHz": -275, "VASP's_error_percent": {"HSE06": 3, "r²SCAN": 15, "PBEsol": 6}}, "with pure p spin": {"all_electron_a_in_HSE06_MHz": -58.8, "VASP's_error_percent": {"HSE06": 5, "r²SCAN": 69, "PBEsol": 19}}, "VASP's_error_in_b_in_HSE06_percent": 2}}, "⁹¹Zr": {"I": "5/2", "γ/2π_MHz/T": -3.975, "Q_barn": -0.176, "natural_abundance_percent": 11.22, "tests_on_radicals": {"with pure d spin": {"all_electron_a_in_HSE06_MHz": 241, "VASP's_error_percent": {"HSE06": 16, "r²SCAN": 58}}, "with s-like spin": {"all_electron_a_in_HSE06_MHz": -255, "VASP's_error_percent": {"HSE06": -12, "r²SCAN": -9, "PBEsol": -10}}, "VASP's_error_in_b_in_HSE06_percent": 0}}}, "about_the_shells": "No symmetry was imposed on the runs. The approximate point group has those of the crystal's operations that keep the nearby atoms within 0.07 Å (0.2 Å in a flexible network, if its bonds match), and the main spins and their couplings within 15%, in HSE06 or on a mesh if one was run. Spins and tensors are averaged over it, since the supercell and its k-point often have less symmetry than the defect. Where they split like nuclei by more than that, the group found is too low. A shell is the nuclei of one element that lie about as far from the defect's middle and whose principal values match within about 5% of the largest, by symmetry or by chance. Its values are their mean, and its place, neighbours and axis are those of one of them. Only the defect's own atoms, those with the most spin and the most strongly coupled are given, and none that lies nearly as close to the defect's image in the next cell. The values are for one frozen structure, whose spin can be gathered on fewer atoms than ESR finds. A real centre that hops or tunnels between like distortions shows their average, and one on another of the host's sites may differ.", "approximate_point_group": "C1", "shells": [{"nucleus": "¹⁴N", "count": 1, "role": "the defect's own and the one with the most spin in HSE06", "place_Å": "-0.48 -0.74 0.47", "neighbours": "1 Al at 2.00 Å and 2 Zr at 2.20 to 2.22 Å", "spin_on_each_atom": {"HSE06": 0.884, "DD-PBE0": 0.877, "r²SCAN": 0.871, "PBEsol": 0.815}, "spin_in_its_sphere_in_HSE06": {"s": 0.018, "p": 0.53}, "isotropic_a_MHz": {"HSE06": 19.8, "DD-PBE0": 18.8, "r²SCAN": 44.9, "PBEsol": 15.9}, "core's_part_of_a_in_HSE06_MHz": -38.0, "axial_b_MHz": {"HSE06": 37.3, "DD-PBE0": 37.2, "r²SCAN": 37.4, "PBEsol": 34.3}, "principal_values_in_HSE06_MHz": [94.5, -17.8, -17.3], "axis_of_b_in_HSE06": "-0.57 0.66 0.49", "quadrupole_coupling_eQVzz/h_MHz": {"HSE06": 6.1, "DD-PBE0": 6.1, "r²SCAN": 6.05, "PBEsol": 5.83}, "η_in_HSE06": 0.25}, {"nucleus": "²⁷Al", "count": 1, "role": "the defect's own", "place_Å": "0.48 0.74 -0.47", "from_the_nearest_atom_with_the_most_spin_Å": 2.0, "neighbours": "5 O at 1.86 to 2.10 Å and 1 N at 2.00 Å", "spin_on_each_atom": {"HSE06": -0.004, "DD-PBE0": -0.004, "r²SCAN": -0.005, "PBEsol": -0.003}, "spin_in_its_sphere_in_HSE06": {"s": -0.004, "p": -0.004}, "isotropic_a_MHz": {"HSE06": -33.2, "DD-PBE0": -32.6, "r²SCAN": -34.4, "PBEsol": -31.7}, "axial_b_MHz": {"HSE06": 0.61, "DD-PBE0": 0.62, "r²SCAN": 0.49, "PBEsol": 0.69}, "principal_values_in_HSE06_MHz": [-34.3, -33.3, -31.9], "quadrupole_coupling_eQVzz/h_MHz": {"HSE06": 4.16, "DD-PBE0": 4.15, "r²SCAN": 4.04, "PBEsol": 4.06}, "η_in_HSE06": 0.34}, {"nucleus": "¹⁷O", "count": 1, "place_Å": "-1.06 -0.09 3.16", "from_the_nearest_atom_with_the_most_spin_Å": 2.82, "neighbours": "3 Zr at 2.05 to 2.16 Å", "spin_on_each_atom": {"HSE06": 0.03, "DD-PBE0": 0.031, "r²SCAN": 0.034, "PBEsol": 0.042}, "spin_in_its_sphere_in_HSE06": {"s": 0.001, "p": 0.024}, "isotropic_a_MHz": {"HSE06": -10.7, "DD-PBE0": -10.5, "r²SCAN": -12.7, "PBEsol": -9.46}, "core's_part_of_a_in_HSE06_MHz": 3.98, "axial_b_MHz": {"HSE06": -4.98, "DD-PBE0": -5.15, "r²SCAN": -5.7, "PBEsol": -6.49}, "principal_values_in_HSE06_MHz": [-20.7, -5.84, -5.59], "axis_of_b_in_HSE06": "-0.13 -0.12 0.98", "quadrupole_coupling_eQVzz/h_MHz": {"HSE06": 0.75, "DD-PBE0": 0.71, "r²SCAN": 0.6, "PBEsol": 0.62}, "η_in_HSE06": 0.78}, {"nucleus": "⁹¹Zr", "count": 1, "place_Å": "-2.28 -1.99 0.21", "from_the_nearest_atom_with_the_most_spin_Å": 2.2, "neighbours": "6 O at 2.04 to 2.29 Å and 1 N at 2.20 Å", "spin_on_each_atom": {"HSE06": 0.001, "DD-PBE0": 0.001, "r²SCAN": -0.002, "PBEsol": 0.003}, "spin_in_its_sphere_in_HSE06": {"s": -0.003, "d": -0.003, "f": 0.001}, "isotropic_a_MHz": {"HSE06": 16.2, "DD-PBE0": 16.2, "r²SCAN": 17.4, "PBEsol": 14.5}, "axial_b_MHz": {"HSE06": -1.22, "DD-PBE0": -1.21, "r²SCAN": -1.13, "PBEsol": -1.17}, "principal_values_in_HSE06_MHz": [17.9, 16.9, 13.7], "axis_of_b_in_HSE06": "-0.31 0.75 0.58", "quadrupole_coupling_eQVzz/h_MHz": {"HSE06": -23.3, "DD-PBE0": -23.3, "r²SCAN": -22.8, "PBEsol": -23.0}, "η_in_HSE06": 0.76}, {"nucleus": "⁹¹Zr", "count": 1, "place_Å": "0.19 -1.54 2.43", "from_the_nearest_atom_with_the_most_spin_Å": 2.22, "neighbours": "6 O at 2.05 to 2.31 Å and 1 N at 2.22 Å", "spin_on_each_atom": {"HSE06": -0.007, "DD-PBE0": -0.006, "r²SCAN": -0.009, "PBEsol": -0.006}, "spin_in_its_sphere_in_HSE06": {"s": -0.003, "d": -0.008, "f": 0.001}, "isotropic_a_MHz": {"HSE06": 14.0, "DD-PBE0": 13.2, "r²SCAN": 14.9, "PBEsol": 12.3}, "axial_b_MHz": {"HSE06": -0.61, "DD-PBE0": -0.59, "r²SCAN": -0.53, "PBEsol": -0.53}, "principal_values_in_HSE06_MHz": [15.1, 14.0, 12.7], "quadrupole_coupling_eQVzz/h_MHz": {"HSE06": -24.8, "DD-PBE0": -24.7, "r²SCAN": -24.2, "PBEsol": -24.1}, "η_in_HSE06": 0.85}, {"nucleus": "¹⁷O", "count": 1, "place_Å": "-1.10 -3.48 -0.53", "from_the_nearest_atom_with_the_most_spin_Å": 2.98, "neighbours": "3 Zr at 2.04 to 2.17 Å", "spin_on_each_atom": {"HSE06": 0.021, "DD-PBE0": 0.022, "r²SCAN": 0.024, "PBEsol": 0.029}, "spin_in_its_sphere_in_HSE06": {"s": 0.001, "p": 0.017}, "isotropic_a_MHz": {"HSE06": -4.95, "DD-PBE0": -4.77, "r²SCAN": -6.41, "PBEsol": -3.92}, "core's_part_of_a_in_HSE06_MHz": 2.78, "axial_b_MHz": {"HSE06": -3.5, "DD-PBE0": -3.61, "r²SCAN": -4.0, "PBEsol": -4.5}, "principal_values_in_HSE06_MHz": [-11.9, -1.6, -1.32], "axis_of_b_in_HSE06": "0.57 0.82 0.01", "quadrupole_coupling_eQVzz/h_MHz": {"HSE06": -0.59, "DD-PBE0": -0.57, "r²SCAN": -0.56, "PBEsol": -0.6}, "η_in_HSE06": 0.53}, {"nucleus": "¹⁷O", "count": 1, "place_Å": "-1.09 1.74 -0.57", "from_the_nearest_atom_with_the_most_spin_Å": 2.76, "neighbours": "1 Al at 1.86 Å and 2 Zr at 2.02 to 2.14 Å", "spin_on_each_atom": {"HSE06": 0.015, "DD-PBE0": 0.015, "r²SCAN": 0.017, "PBEsol": 0.022}, "spin_in_its_sphere_in_HSE06": {"s": 0.001, "p": 0.011}, "isotropic_a_MHz": {"HSE06": -5.79, "DD-PBE0": -5.68, "r²SCAN": -6.59, "PBEsol": -4.97}, "core's_part_of_a_in_HSE06_MHz": 1.84, "axial_b_MHz": {"HSE06": -2.58, "DD-PBE0": -2.68, "r²SCAN": -3.03, "PBEsol": -3.6}, "principal_values_in_HSE06_MHz": [-11.0, -3.23, -3.18], "axis_of_b_in_HSE06": "0.00 0.83 -0.56", "quadrupole_coupling_eQVzz/h_MHz": {"HSE06": -0.97, "DD-PBE0": -0.92, "r²SCAN": -0.76, "PBEsol": -0.71}, "η_in_HSE06": 0.72}, {"nucleus": "¹⁷O", "count": 1, "place_Å": "1.26 -3.17 1.19", "from_the_nearest_atom_with_the_most_spin_Å": 3.07, "neighbours": "4 Zr at 2.13 to 2.31 Å", "spin_on_each_atom": {"HSE06": 0.012, "DD-PBE0": 0.012, "r²SCAN": 0.013, "PBEsol": 0.014}, "spin_in_its_sphere_in_HSE06": {"s": 0.001, "p": 0.008}, "isotropic_a_MHz": {"HSE06": -4.5, "DD-PBE0": -4.41, "r²SCAN": -5.1, "PBEsol": -3.94}, "core's_part_of_a_in_HSE06_MHz": 1.34, "axial_b_MHz": {"HSE06": -1.94, "DD-PBE0": -1.98, "r²SCAN": -2.2, "PBEsol": -2.17}, "principal_values_in_HSE06_MHz": [-8.38, -2.58, -2.54], "axis_of_b_in_HSE06": "-0.51 0.77 -0.37", "quadrupole_coupling_eQVzz/h_MHz": {"HSE06": -0.68, "DD-PBE0": -0.69, "r²SCAN": -0.73, "PBEsol": -0.74}, "η_in_HSE06": 0.19}], "agreement_between_methods": {"about": "Each is against HSE06. The overlap is 1 − Σ|s − s′|/Σ(|s| + |s′|) over all atoms, and is 1 where their spins are the same. The counts and the mean are over the shells above that have a principal value of 5 MHz or more in HSE06, and the mean is of the changes' sizes, in the principal value whose axis lies nearest to that of HSE06's largest. DD-PBE0 has nearly HSE06's share of exact exchange in this host, so their agreement is little test.", "DD-PBE0": {"overlap_of_the_atoms'_spins": 0.99, "shells_with_the_same_sign_of_a": "8 of 8", "same_strongest_shell": true, "mean_change_in_the_largest_principal_value_percent": 1}, "r²SCAN": {"overlap_of_the_atoms'_spins": 0.98, "shells_with_the_same_sign_of_a": "8 of 8", "same_strongest_shell": true, "mean_change_in_the_largest_principal_value_percent": 14}, "PBEsol": {"overlap_of_the_atoms'_spins": 0.93, "shells_with_the_same_sign_of_a": "8 of 8", "same_strongest_shell": true, "mean_change_in_the_largest_principal_value_percent": 8}}, "host_crystal": {"space_group": "P2_1/c", "primitive_cell_Å": ["5.1534 0.0000 -0.0098", "0.0000 5.2249 0.0000", "-0.8617 0.0000 5.2606"], "supercell_matrix": [[-1, -2, -1], [1, -2, 1], [-2, 1, 1]], "nearest_image_Å": 12.5}, "run_times": ["a rough start in PBEsol or PBEsol+U, an HSE06 relaxation, and the couplings in HSE06 and then in the three other methods, in VASP (144 atoms): 9,926 s on 16 vCPUs (AMD EPYC)."]}